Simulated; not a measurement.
{"formula": "MnSnBr4", "space_group": "C2/m", "property": "relaxed structure and formation energy", "method": {"name": "r²SCAN+U+rVV10 (U = 1.7 eV on Mn)", "program": "dft", "known_error": "On oxides and halides with a U in our tests, it missed measured formation enthalpies by 0.03 eV per atom and volumes by 2% on average. Its competing phases and elements may have used any of our builds. Put on one zero, their energies agreed within 0.13 meV per atom in nine of ten, but about one magnetic run in fifty ended in another state."}, "notes": ["A learned potential took the relaxation's first steps, and DFT finished it. No distortion of lower symmetry was looked for, except any that an order of spins or orbitals brings, so the crystal may be unstable against one.", "The values with spin–orbit coupling rest on a further run, with no atom moved and the spins started along c. All the others leave it out.", "The hull is built from a list of measured and predicted phases of these elements, in the same method. Most of those were relaxed by a learned potential and then loosely by DFT, which in a few left the potential's cell as it was.", "The energies of the metals with a U, and of O₂, F₂ and Cl₂, each have a shift that is fitted to measured formation enthalpies.", "A label such as Br1 counts that element's sites, in the structure's order.", "Our list of phases has no other structure of this formula, so none was compared.", "Its gap is called direct or indirect in the zone of the magnetic cell, which is twice as large as the crystal's primitive cell and folds its bands.", "In our tests on five chlorides and bromides, the gap in r²SCAN with a U was up to 1.5 eV too narrow.", "r²SCAN+U+rVV10 can choose the wrong magnetic order, or give one to a crystal that really has none."], "structure": {"cell": {"a": 14.281, "b": 4.029, "c": 7.253, "beta": 118.82}, "sites": [["Mn", "2a", 0, 0, 0], ["Sn", "2d", 0, 0.5, 0.5], ["Br", "4i", 0.1278, 0, 0.8237], ["Br", "4i", 0.3777, 0, 0.7368]], "relaxed_in": "r²SCAN+U+rVV10 (U = 1.7 eV on Mn)", "before_relaxation": {"source": "a calculated one from the Alexandria database", "space_group": "C2/m", "cell": {"a": 15.306, "b": 4.077, "c": 7.322, "beta": 116.2}, "sites": [["Mn", "2a", 0, 0, 0], ["Sn", "2d", 0, 0.5, 0.5], ["Br", "4i", 0.117, 0, 0.8113], ["Br", "4i", 0.3901, 0, 0.7527]]}}, "values": {"formation_energy_eV_per_atom": -1.003, "energy_above_hull_meV_per_atom": 43, "band_gap_eV": 2.57, "gap_is_direct": true, "least_direct_gap_eV": 2.57, "density_g_per_cm3": 4.48, "volume_Å3_per_atom": 30.47, "magnetic_order": "antiferromagnetic", "kind_of_order_is_decided_in_this_method": true, "net_moment_μB_per_formula_unit": 0.0, "formation_energy_with_spin_orbit_eV_per_atom": -0.995, "band_gap_with_spin_orbit_eV": 2.51, "dimensions_of_bonding": 2, "is_polar": false, "nearest_neighbours_Å": {"Mn–Br": 2.69, "Sn–Br": 2.96}, "neighbours": {"Mn": "6 Br (2 at 2.69 and 4 at 2.75 Å) [MnBr₆ octahedron, angles 86 to 94°]", "Sn": "6 Br (4 at 2.96 and 2 at 2.98 Å) [SnBr₆ octahedron, angles 81 to 99°]", "Br1": "1 Mn at 2.69 Å and 2 Sn at 2.96 Å", "Br2": "2 Mn at 2.75 Å and 1 Sn at 2.98 Å"}, "lowest_mixture_of_other_formulas": [{"formula": "MnBr2", "space_group": "P-3m1", "share_of_atoms": 0.5, "formation_energy_eV_per_atom": -1.259, "structure_is_from": "the Materials Project"}, {"formula": "SnBr2", "space_group": "Pnma", "share_of_atoms": 0.5, "formation_energy_eV_per_atom": -0.832, "structure_is_from": "the Materials Project"}], "energy_above_that_mixture_meV_per_atom": 43}, "notes_on_the_results": {"notes": ["Through its 6 Br, Mn shares edges with 2 Mn and 4 Sn. Through its 6 Br, Sn shares edges with 4 Mn and 2 Sn.", "The strongest bonds, judged by their lengths, form layers, and the shortest contact between those is Br–Br at 3.76 Å.", "The formation energy is relative to Mn's fitted energy, grey Sn and solid Br₂.", "Occupations of the d shells' natural orbitals, out of 1 for each spin, with U = 1.7 eV on Mn: Mn, majority 1.00 × 5 and minority 0.10, 0.09, 0.03, 0.02 × 2."]}, "run_times": {"relaxation_and_ground_state": ["The learned potential PET-OMat, first guess at the structure, which DFT may not use (6 atoms): 10 s on 4 vCPUs (AMD EPYC).", "r²SCAN+U+rVV10 single point, 11 runs (spin-polarised): from 9 s (6 atoms, 48 k-points) to 32 s (6 atoms, 144 k-points, light settings) on 4 vCPUs (Intel Xeon), summing to 3.2 min.", "r²SCAN+U+rVV10 single point, 7 runs (spin-polarised, light settings): from 6 s (12 atoms, 36 k-points) to 26 s (12 atoms, 96 k-points) on 16 vCPUs (Intel Xeon), summing to 73 s.", "r²SCAN+U+rVV10 relaxation, 5 runs (spin-polarised): from 7 s (6 atoms, 48 k-points, 2 steps) to 30 s (12 atoms, 135 k-points, 2 steps) on 16 vCPUs (Intel Xeon), summing to 97 s.", "r²SCAN+U+rVV10 single point with band energies, 3 runs (12 atoms, spin-polarised): from 6 s (20 k-points, bands at 11 k-points) to 22 s (135 k-points, bands at 53 k-points) on 16 vCPUs (Intel Xeon), summing to 44 s.", "r²SCAN+U+rVV10+SOC single point with band energies (12 atoms, 20 k-points, bands at 11 k-points): 17 s on 16 vCPUs (Intel Xeon).", "Together these used 75 vCPU-minutes."]}}